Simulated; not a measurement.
{"material": "Hf₃Ge₂ on CdSe(000-1)", "family": "metallic compounds on III–V and II–VI semiconductors", "design": {"semiconductor": "CdSe", "face": "(000-1)", "contact": "Hf3Ge2"}, "name": "Hf₃Ge₂ on CdSe(000-1)", "semiconductor": "CdSe", "semiconductor_face": "(000-1)", "contact": "Hf3Ge2", "contact_structure": "U₃Si₂ type", "contact_space_group": "P4/mbm", "spin": "none, so any magnetic order is left out", "terminating_element": null, "segregated_element": null, "method": "Periodic cells of alternating semiconductor and contact, each with two interfaces and its own orientation of the contact, which takes the strain. The learned potential PET-MAD chose each cell's endings and arrangement. Our DFT code then relaxed all but the semiconductor's middle in r²SCAN (PAW, 480 eV). A barrier joins r²SCAN's Fermi level to the bulk's HSE06 band edges through the electrostatic potential in that middle, with spin–orbit coupling in the valence edge. It is the named face's, and the interface energy is the mean of that face's and the opposite one's. The interface energy is against the bulk semiconductor and the strained contact, whose strain energy is the learned potential's, at the chemical potentials given, which are in the middle of any range that is left free, and against the pure element for any added atoms. That with no reservoir has each cell at the potentials that favour it least, of those that the two crystals allow. A relaxation has settled once its forces are under 0.12 eV/Å and the next step promises under 0.03 eV, or once they are under 0.35 eV/Å and two steps have gained under 0.03 eV.", "check_against_measurements": {"summary": "This method failed its comparison with measurements on such contacts. Against 47 published barriers of cleanly laid contacts on III–V crystals, nearly all pure metals and two on an antimony-covered face, it was 0.30 eV off (root mean square), and 0.19 eV too low on average. The difference between two contacts on one crystal was 0.22 eV off, which is worse than the 0.17 eV of predicting none, though the difference between two semiconductors under one metal did beat that. These compounds, the ordered alloys and interface energies are unchecked. So these values are this method's, and aren't known to be a real contact's.", "properties": {}}, "notes": ["with one cell, the barrier is that of the arrangement found, and another search could give a different one", "on this polar face the barrier is rough, as the potential's slope in the semiconductor's middle is followed in a straight line to the face", "every interface is clean and at 0 K; the search lets the outer 3 to 4 Å of each crystal mix, which for a reactive metal can take up most or all of the contact, as that may be only 11 Å thick", "the search is short and can miss the lowest arrangement, and the barriers have no image lowering or band bending", "the k-mesh is shifted to leave out the zone's centre, so states at a band's very edge aren't sampled; a negative barrier means that the Fermi level lies in the band, and its size is rough", "VASP supplied the band edges' small steps from the k-mesh to the true extrema, and the spin–orbit shift", "the search could add or remove outer atoms, so the element that meets the contact needn't be the one that usually ends this face", "the comparison with measurements above has no II–VI crystal; in a separate one, electron barriers on ZnS, ZnTe and CdTe were nearly 0.4 eV too low"], "caution": "Some of these results are doubtful; see the notes after them.", "electron_barrier_eV": 0.18, "hole_barrier_eV": 1.24, "hse06_band_gap_eV": 1.41, "interface_energy_J_per_m2": 0.06, "interface_energy_with_no_reservoir_J_per_m2": 0.99, "values_are": "means over the cells", "cells_without_a_result": 0, "barrier_standard_error_eV": 0.14, "barrier_standard_error_is": "from the 0.14 eV by which such a contact's cells usually scatter", "chemical_potentials_against_the_elements_eV": {"Cd": -0.76, "Se": -0.76, "Hf": -0.63, "Ge": -0.95}, "cells": [{"contact_face": "(210)", "contact_strains_percent": [1.7, -4.4], "area_angstrom2": 114.5, "formula": "Cd48Ge32Hf57Se58", "electron_barrier_eV": 0.18, "hole_barrier_eV": 1.24, "interface_energy_J_per_m2": 0.06, "rough_electron_barrier_at_the_opposite_face_eV": -0.52, "depth_of_the_deepest_atom_whose_bonding_differs_from_the_bulks_angstrom": 4.0, "k_mesh": [4, 2, 1], "largest_force_eV_per_angstrom": 0.053, "relaxation_settled": true, "thickest_mixed_layer_angstrom": 0.4, "contact_atoms": 89, "contact_atoms_over_3.6_angstrom_from_the_semiconductors": 64, "structure_from_the_learned_potential": {"lattice_angstrom": [[6.519, 3.764, 0.0], [-10.865, 11.292, 0.0], [-6.684, 2.875, 41.287]], "species": ["Hf", "Hf", "Hf", "Hf", "Hf", "Hf", "Hf", "Hf", "Ge", "Ge", "Ge", "Ge", "Hf", "Hf", "Ge", "Ge", "Ge", "Ge", "Hf", "Hf", "Hf", "Hf", "Hf", "Hf", "Hf", "Hf", "Se", "Se", "Hf", "Se", "Se", "Se", "Se", "Se", "Se", "Cd", "Cd", "Cd", "Cd", "Cd", "Cd", "Cd", "Se", "Se", "Se", "Se", "Se", "Se", "Se", "Cd", "Cd", "Cd", "Cd", "Cd", "Cd", "Cd", "Se", "Se", "Se", "Se", "Se", "Se", "Se", "Cd", "Cd", "Cd", "Cd", "Cd", "Cd", "Cd", "Se", "Se", "Se", "Se", "Se", "Se", "Se", "Cd", "Cd", "Cd", "Cd", "Cd", "Cd", "Cd", "Se", "Se", "Se", "Se", "Se", "Se", "Se", "Cd", "Cd", "Cd", "Cd", "Cd", "Cd", "Cd", "Se", "Se", "Se", "Se", "Se", "Se", "Se", "Cd", "Cd", "Cd", "Cd", "Cd", "Cd", "Cd", "Se", "Se", "Se", "Se", "Se", "Se", "Se", "Cd", "Cd", "Cd", "Cd", "Cd", "Cd", "Se", "Se", "Se", "Se", "Se", "Se", "Se", "Se", "Hf", "Hf", "Hf", "Hf", "Hf", "Hf", "Hf", "Hf", "Hf", "Hf", "Ge", "Ge", "Ge", "Ge", "Hf", "Hf", "Ge", "Ge", "Ge", "Ge", "Hf", "Hf", "Hf", "Hf", "Hf", "Hf", "Hf", "Hf", "Hf", "Hf", "Ge", "Ge", "Ge", "Ge", "Hf", "Hf", "Ge", "Ge", "Ge", "Ge", "Hf", "Hf", "Hf", "Hf", "Hf", "Hf", "Hf", "Hf", "Hf", "Hf", "Ge", "Ge", "Ge", "Ge", "Hf", "Hf", "Ge", "Ge", "Ge", "Ge", "Hf", "Hf"], "cartesian_positions_angstrom": [[-4.179, 11.862, -16.909], [-7.402, 10.005, -16.89], [-10.287, 11.208, -16.979], [-7.034, 13.084, -16.98], [0.951, 3.01, -16.946], [4.221, 4.889, -16.941], [-0.817, 6.072, -16.215], [2.448, 7.955, -16.222], [1.742, 5.411, -15.667], [-1.52, 3.527, -15.661], [-3.442, 6.845, -15.428], [-0.163, 8.714, -15.429], [-1.521, 11.048, -15.064], [-4.801, 9.193, -15.025], [-2.866, 13.358, -15.051], [-6.081, 11.485, -15.023], [2.938, 3.31, -14.884], [-0.28, 1.437, -14.878], [-5.396, 14.007, -14.354], [-8.602, 12.085, -14.341], [3.756, 5.676, -13.683], [-2.011, 8.14, -13.558], [0.488, 3.823, -13.681], [-5.261, 6.246, -13.537], [-2.4, 5.02, -13.538], [0.877, 6.899, -13.535], [-6.58, 8.406, -13.014], [-3.244, 10.348, -12.975], [-2.677, 12.968, -12.553], [-1.365, 3.23, -11.818], [-8.18, 11.459, -11.822], [1.932, 5.088, -11.809], [-3.34, 6.706, -11.7], [-0.094, 8.543, -11.707], [-5.103, 13.591, -11.76], [0.074, -0.057, -9.506], [-6.598, 11.492, -9.537], [0.03, 7.553, -9.221], [-4.365, 7.435, -9.256], [2.155, 3.894, -9.268], [-2.116, 3.677, -9.244], [-2.119, 11.284, -8.802], [2.094, 1.353, -8.479], [-6.457, 8.904, -8.581], [-4.374, 12.516, -8.439], [-4.277, 4.944, -8.406], [-2.203, 8.744, -8.41], [4.433, 4.926, -8.459], [-0.039, 5.073, -8.42], [2.173, 1.255, -5.757], [-6.519, 8.782, -5.757], [-4.346, 12.546, -5.757], [-4.346, 5.018, -5.757], [-2.173, 8.782, -5.757], [4.346, 5.018, -5.757], [0.0, 5.018, -5.757], [-6.519, 11.292, -4.877], [-4.346, 7.528, -4.877], [-2.173, 11.292, -4.877], [-2.173, 3.764, -4.877], [0.0, 7.528, -4.877], [0.0, 0.0, -4.877], [2.173, 3.764, -4.877], [-6.519, 11.292, -2.212], [-4.346, 7.528, -2.212], [-2.173, 11.292, -2.212], [-2.173, 3.764, -2.212], [0.0, 7.528, -2.212], [0.0, 0.0, -2.212], [2.173, 3.764, -2.212], [2.173, 1.255, -1.332], [-6.519, 8.782, -1.332], [-4.346, 12.546, -1.332], [-4.346, 5.018, -1.332], [-2.173, 8.782, -1.332], [4.346, 5.018, -1.332], [0.0, 5.018, -1.332], [2.173, 1.255, 1.332], [-6.519, 8.782, 1.332], [-4.346, 12.546, 1.332], [-4.346, 5.018, 1.332], [-2.173, 8.782, 1.332], [4.346, 5.018, 1.332], [0.0, 5.018, 1.332], [-6.519, 11.292, 2.212], [-4.346, 7.528, 2.212], [-2.173, 11.292, 2.212], [-2.173, 3.764, 2.212], [0.0, 7.528, 2.212], [0.0, 0.0, 2.212], [2.173, 3.764, 2.212], [-6.519, 11.292, 4.877], [-4.346, 7.528, 4.877], [-2.173, 11.292, 4.877], [-2.173, 3.764, 4.877], [0.0, 7.528, 4.877], [0.0, 0.0, 4.877], [2.173, 3.764, 4.877], [2.173, 1.255, 5.757], [-6.519, 8.782, 5.757], [-4.346, 12.546, 5.757], [-4.346, 5.018, 5.757], [-2.173, 8.782, 5.757], [4.346, 5.018, 5.757], [0.0, 5.018, 5.757], [2.03, 1.316, 8.424], [-6.402, 8.662, 8.387], [-4.432, 12.593, 8.373], [-4.134, 5.042, 8.411], [-2.296, 8.74, 8.378], [4.34, 5.16, 8.386], [-0.096, 4.904, 8.428], [0.031, 7.552, 8.966], [-2.221, 11.305, 9.13], [-6.6, 11.239, 9.189], [-2.156, 3.751, 9.498], [2.225, 3.78, 9.348], [-4.418, 15.046, 9.426], [-4.324, 7.535, 9.558], [-5.604, 10.684, 11.452], [-0.01, 7.796, 11.459], [-2.822, 10.941, 11.626], [2.914, 3.646, 11.888], [5.653, 3.915, 11.946], [-4.242, 8.26, 12.292], [-6.927, 7.61, 12.593], [1.081, 5.524, 12.98], [0.943, 1.959, 13.01], [-2.197, 3.564, 13.033], [-1.986, 7.126, 13.047], [1.564, 9.01, 13.073], [-3.592, 13.398, 13.691], [-6.865, 11.603, 13.719], [-4.306, 10.856, 14.345], [-7.585, 9.095, 14.551], [-1.176, 1.989, 14.739], [-0.991, 5.194, 14.779], [2.321, 7.1, 14.785], [1.859, 3.777, 14.804], [-6.048, 13.94, 14.864], [-9.198, 11.87, 15.12], [0.525, 10.071, 15.201], [-2.682, 8.153, 15.354], [-2.065, 10.734, 15.935], [-5.273, 8.863, 15.941], [-0.146, 7.59, 16.047], [-3.452, 5.685, 16.061], [-3.468, 13.01, 16.487], [-6.526, 11.233, 16.494], [6.126, 4.08, 16.776], [2.931, 2.232, 16.784], [1.022, 5.479, 16.8], [-2.217, 3.595, 16.807], [3.557, 4.857, 17.452], [0.309, 2.958, 17.487], [-3.977, 10.354, 17.978], [-7.252, 8.503, 17.952], [-4.387, 7.284, 18.018], [-1.096, 9.184, 18.02], [1.798, 7.919, 18.053], [-1.471, 6.056, 18.039], [-5.751, 13.444, 18.598], [-9.006, 11.552, 18.568], [-3.215, 12.812, 19.243], [-6.476, 10.93, 19.248], [-0.741, 1.005, 19.297], [2.519, 2.888, 19.296], [-2.069, 3.316, 19.589], [1.188, 5.198, 19.59], [-3.4, 5.632, 19.939], [-0.147, 7.511, 19.939], [-5.298, 8.885, 20.061], [-2.031, 10.772, 20.06], [0.504, 10.145, 20.672], [-2.758, 8.267, 20.673], [3.855, 4.334, 21.207], [0.595, 2.457, 21.207], [-7.406, 12.537, 21.287], [-4.14, 14.422, 21.286], [-7.787, 9.438, 21.317], [-4.526, 11.319, 21.32], [2.073, 7.43, 21.698], [-1.182, 5.551, 21.701], [-1.907, 3.028, 22.343], [1.359, 4.909, 22.357], [-3.804, 6.322, 22.421], [-0.547, 8.203, 22.42], [-5.134, 8.614, 22.858], [-1.876, 10.498, 22.86], [-6.462, 10.909, 23.265], [-3.201, 12.794, 23.265], [2.541, 2.85, 23.323], [-0.718, 0.964, 23.32], [-9.066, 11.657, 24.062], [-5.804, 13.538, 24.057]]}, "structure_relaxed_in_r2scan": {"lattice_angstrom": [[6.519, 3.764, 0.0], [-10.865, 11.292, 0.0], [-6.669, 2.906, 41.315]], "species": ["Hf", "Hf", "Hf", "Hf", "Hf", "Hf", "Hf", "Hf", "Ge", "Ge", "Ge", "Ge", "Hf", "Hf", "Ge", "Ge", "Ge", "Ge", "Hf", "Hf", "Hf", "Hf", "Hf", "Hf", "Hf", "Hf", "Se", "Se", "Hf", "Se", "Se", "Se", "Se", "Se", "Se", "Cd", "Cd", "Cd", "Cd", "Cd", "Cd", "Cd", "Se", "Se", "Se", "Se", "Se", "Se", "Se", "Cd", "Cd", "Cd", "Cd", "Cd", "Cd", "Cd", "Se", "Se", "Se", "Se", "Se", "Se", "Se", "Cd", "Cd", "Cd", "Cd", "Cd", "Cd", "Cd", "Se", "Se", "Se", "Se", "Se", "Se", "Se", "Cd", "Cd", "Cd", "Cd", "Cd", "Cd", "Cd", "Se", "Se", "Se", "Se", "Se", "Se", "Se", "Cd", "Cd", "Cd", "Cd", "Cd", "Cd", "Cd", "Se", "Se", "Se", "Se", "Se", "Se", "Se", "Cd", "Cd", "Cd", "Cd", "Cd", "Cd", "Cd", "Se", "Se", "Se", "Se", "Se", "Se", "Se", "Cd", "Cd", "Cd", "Cd", "Cd", "Cd", "Se", "Se", "Se", "Se", "Se", "Se", "Se", "Se", "Hf", "Hf", "Hf", "Hf", "Hf", "Hf", "Hf", "Hf", "Hf", "Hf", "Ge", "Ge", "Ge", "Ge", "Hf", "Hf", "Ge", "Ge", "Ge", "Ge", "Hf", "Hf", "Hf", "Hf", "Hf", "Hf", "Hf", "Hf", "Hf", "Hf", "Ge", "Ge", "Ge", "Ge", "Hf", "Hf", "Ge", "Ge", "Ge", "Ge", "Hf", "Hf", "Hf", "Hf", "Hf", "Hf", "Hf", "Hf", "Hf", "Hf", "Ge", "Ge", "Ge", "Ge", "Hf", "Hf", "Ge", "Ge", "Ge", "Ge", "Hf", "Hf"], "cartesian_positions_angstrom": [[-4.189, 11.832, -16.87], [-7.411, 9.974, -16.863], [-10.307, 11.183, -16.955], [-7.045, 13.068, -16.972], [0.938, 2.996, -16.926], [4.203, 4.884, -16.921], [-0.828, 6.056, -16.193], [2.436, 7.935, -16.199], [1.732, 5.384, -15.628], [-1.521, 3.499, -15.632], [-3.456, 6.82, -15.434], [-0.17, 8.693, -15.429], [-1.526, 11.044, -15.022], [-4.83, 9.167, -15.004], [-2.872, 13.344, -15.012], [-6.104, 11.46, -14.978], [2.934, 3.286, -14.9], [-0.294, 1.408, -14.868], [-5.412, 13.963, -14.334], [-8.606, 12.069, -14.313], [3.75, 5.647, -13.649], [-2.054, 8.161, -13.591], [0.493, 3.789, -13.645], [-5.298, 6.275, -13.553], [-2.403, 5.013, -13.554], [0.859, 6.89, -13.543], [-6.602, 8.408, -12.925], [-3.262, 10.326, -12.884], [-2.687, 12.881, -12.499], [-1.399, 3.253, -11.783], [-8.325, 11.463, -11.761], [1.895, 5.116, -11.757], [-3.334, 6.663, -11.695], [-0.109, 8.521, -11.711], [-5.152, 13.567, -11.741], [0.149, -0.023, -9.577], [-6.538, 11.589, -9.668], [0.029, 7.532, -9.252], [-4.357, 7.462, -9.299], [2.192, 3.914, -9.241], [-2.144, 3.693, -9.229], [-2.065, 11.301, -8.824], [2.151, 1.37, -8.443], [-6.423, 8.956, -8.565], [-4.321, 12.544, -8.433], [-4.298, 4.968, -8.388], [-2.189, 8.761, -8.399], [4.49, 4.931, -8.438], [-0.032, 5.067, -8.392], [2.173, 1.255, -5.757], [-6.519, 8.782, -5.757], [-4.346, 12.546, -5.757], [-4.346, 5.018, -5.757], [-2.173, 8.782, -5.757], [4.346, 5.018, -5.757], [0.0, 5.018, -5.757], [-6.519, 11.292, -4.877], [-4.346, 7.528, -4.877], [-2.173, 11.292, -4.877], [-2.173, 3.764, -4.877], [0.0, 7.528, -4.877], [0.0, 0.0, -4.877], [2.173, 3.764, -4.877], [-6.519, 11.292, -2.212], [-4.346, 7.528, -2.212], [-2.173, 11.292, -2.212], [-2.173, 3.764, -2.212], [0.0, 7.528, -2.212], [0.0, 0.0, -2.212], [2.173, 3.764, -2.212], [2.173, 1.255, -1.332], [-6.519, 8.782, -1.332], [-4.346, 12.546, -1.332], [-4.346, 5.018, -1.332], [-2.173, 8.782, -1.332], [4.346, 5.018, -1.332], [0.0, 5.018, -1.332], [2.173, 1.255, 1.332], [-6.519, 8.782, 1.332], [-4.346, 12.546, 1.332], [-4.346, 5.018, 1.332], [-2.173, 8.782, 1.332], [4.346, 5.018, 1.332], [0.0, 5.018, 1.332], [-6.519, 11.292, 2.212], [-4.346, 7.528, 2.212], [-2.173, 11.292, 2.212], [-2.173, 3.764, 2.212], [0.0, 7.528, 2.212], [0.0, 0.0, 2.212], [2.173, 3.764, 2.212], [-6.519, 11.292, 4.877], [-4.346, 7.528, 4.877], [-2.173, 11.292, 4.877], [-2.173, 3.764, 4.877], [0.0, 7.528, 4.877], [0.0, 0.0, 4.877], [2.173, 3.764, 4.877], [2.173, 1.255, 5.757], [-6.519, 8.782, 5.757], [-4.346, 12.546, 5.757], [-4.346, 5.018, 5.757], [-2.173, 8.782, 5.757], [4.346, 5.018, 5.757], [0.0, 5.018, 5.757], [2.031, 1.28, 8.457], [-6.465, 8.62, 8.42], [-4.456, 12.612, 8.386], [-4.149, 5.073, 8.434], [-2.348, 8.684, 8.382], [4.339, 5.147, 8.403], [-0.096, 4.906, 8.452], [0.022, 7.551, 8.952], [-2.292, 11.246, 9.059], [-6.604, 11.238, 9.134], [-2.169, 3.75, 9.488], [2.208, 3.776, 9.317], [-4.442, 15.049, 9.452], [-4.36, 7.502, 9.554], [-5.664, 10.574, 11.442], [-0.017, 7.816, 11.454], [-2.904, 10.887, 11.625], [2.869, 3.645, 11.883], [5.612, 3.945, 12.029], [-4.371, 8.126, 12.61], [-7.031, 8.225, 12.118], [1.07, 5.567, 13.007], [0.965, 1.939, 12.984], [-2.232, 3.597, 13.047], [-1.986, 7.102, 13.016], [1.385, 9.142, 13.13], [-3.583, 13.388, 13.723], [-6.812, 11.609, 13.757], [-4.262, 10.845, 14.392], [-7.552, 9.046, 14.491], [-1.132, 2.017, 14.756], [-0.982, 5.196, 14.793], [2.333, 7.113, 14.803], [1.868, 3.775, 14.81], [-6.029, 13.956, 14.929], [-9.177, 11.889, 15.105], [0.573, 10.021, 15.409], [-2.639, 8.142, 15.337], [-2.017, 10.744, 15.96], [-5.27, 8.856, 15.99], [-0.15, 7.559, 16.121], [-3.407, 5.696, 16.119], [-3.473, 13.009, 16.512], [-6.495, 11.244, 16.525], [6.162, 4.095, 16.819], [2.941, 2.224, 16.82], [1.041, 5.481, 16.843], [-2.206, 3.597, 16.849], [3.575, 4.853, 17.467], [0.322, 2.965, 17.502], [-3.965, 10.364, 17.99], [-7.238, 8.513, 18.001], [-4.357, 7.291, 18.072], [-1.089, 9.178, 18.076], [1.823, 7.899, 18.092], [-1.443, 6.027, 18.11], [-5.743, 13.456, 18.648], [-8.992, 11.55, 18.606], [-3.207, 12.814, 19.273], [-6.464, 10.937, 19.282], [-0.728, 1.016, 19.328], [2.522, 2.893, 19.328], [-2.06, 3.314, 19.639], [1.208, 5.201, 19.643], [-3.395, 5.626, 19.999], [-0.127, 7.514, 19.996], [-5.29, 8.903, 20.094], [-2.028, 10.789, 20.09], [0.509, 10.157, 20.708], [-2.748, 8.272, 20.707], [3.868, 4.337, 21.253], [0.605, 2.458, 21.251], [-7.397, 12.54, 21.331], [-4.128, 14.427, 21.326], [-7.78, 9.447, 21.356], [-4.516, 11.327, 21.367], [2.078, 7.436, 21.774], [-1.18, 5.561, 21.769], [-1.893, 3.024, 22.401], [1.367, 4.904, 22.415], [-3.801, 6.334, 22.461], [-0.545, 8.213, 22.462], [-5.133, 8.618, 22.898], [-1.858, 10.507, 22.897], [-6.458, 10.92, 23.317], [-3.193, 12.8, 23.313], [2.544, 2.861, 23.36], [-0.71, 0.971, 23.364], [-9.063, 11.672, 24.105], [-5.805, 13.553, 24.103]]}}], "notes_on_the_results": {"notes": ["in cell 1 the two interfaces together are rich in the semiconductor's anions, as the search could choose among a face's endings and add atoms; a real contact with fewer to draw on could have another barrier", "the search could add or remove atoms at the chemical potentials given, as if from a reservoir, and the interface energy includes what that gained; had the two crystals been their only source, with pure elements left over, the same cells would give 0.99 J/m², or less if those elements reacted in turn", "the calculated gap is 0.2 to 0.4 eV narrower than the measured one"]}, "run_times": ["structure search with the learned potential PET-MAD, 2 runs (193 to 195 atoms): 994 to 1,312 s each on 16 vCPUs (AMD EPYC).", "r²SCAN relaxation in our DFT code (195 atoms): 631 s on 60 vCPUs (Intel Xeon).", "r²SCAN single point in our DFT code (195 atoms): 1,933 s on 60 vCPUs (Intel Xeon)."]}